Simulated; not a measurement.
{"formula": "Mg4PdAg5", "space_group": "C2/m", "property": "Bader charges", "method": {"name": "r²SCAN, with Bader's analysis of the density", "program": "our DFT code", "known_error": "In our tests on over 100 crystals, our DFT code's and VASP's mean charges of an element differed by 0.01 e in the median, and by about 0.3 e at most, in perchlorates, where our DFT code's match a calculation with all the electrons."}, "notes": ["Sites are numbered by element in the order of the structure's list, and are given only where an element's atoms differ by 0.05 e or more.", "A Bader charge is not an oxidation state: in a salt it's usually smaller, and in an alloy it also counts how the atoms share the space.", "Our own script averages the atoms' charges, and gives any maximum of the density on a bond between two like atoms of a non-metal or metalloid to those atoms.", "Electrons between the atoms, as in an electride, count as an atom's unless the density has a maximum there."], "structure": {"cell": {"a": 14.188, "b": 4.518, "c": 5.699, "beta": 108.06}, "sites": [["Mg", "4i", 0.1932, 0, 0.2936], ["Mg", "4i", 0.4074, 0, 0.1089], ["Pd", "2a", 0, 0, 0], ["Ag", "2c", 0, 0, 0.5], ["Ag", "4i", 0.2021, 0, 0.8037], ["Ag", "4i", 0.3958, 0, 0.5992]], "relaxed_in": "r²SCAN", "starting_structure": "a calculated one from the Alexandria database"}, "values": {"mean_charges_e": {"Mg": 1.56, "Pd": -1.49, "Ag": -0.95}, "charges_of_unlike_sites_e": {"Ag1": -0.29, "Ag2": -1.18, "Ag3": -1.06}, "mean_basin_volumes_Å3": {"Mg": 6.1, "Pd": 26.5, "Ag": 24.6}}, "ground_state": {"method": "r²SCAN", "program": "our DFT code", "energy_above_hull_meV_per_atom": 32, "magnetic_order": "none"}, "run_times": {"this_property": ["Our DFT code, r²SCAN single point with Bader charges (10 atoms, 540 k-points): 19 s on 16 vCPUs (AMD EPYC)."]}}